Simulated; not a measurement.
{"formula": "BiSbSe3", "space_group": "Pnma", "property": "large polarons", "method": {"name": "r²SCAN+rVV10, by Fröhlich's model and Feynman's solution of it, from the band masses, the Born charges and the vibrations at Γ, with the response to a field in r²SCAN", "program": "dft", "known_error": "In our tests on six simple semiconductors and halides, the electrons' coupling lay within 20% of the value that follows from measurements in five (listed by Devreese, arXiv:cond-mat/0004497) and was half of it in CuCl (whose measured phonon we took from memory), and holes, edges of d or f bands and compounds of Pb, Bi or Po weren't tested."}, "notes": ["Spin–orbit coupling is left out. Where an edge is made of the levels of Bi or Sb or Se, other than s levels, it can change that carrier's mass severalfold, and the other values change with the mass.", "Masses are in electron masses, at the polar phonons' energy from each band edge, and α is the Fröhlich coupling. The model leaves out short-range forces, which can trap a carrier whatever its α.", "Here k is in the reciprocal vectors of the cell that is given.", "The remaining notes are on the crystal's structure and ground state.", "The ground state's band edges weren't searched for again with spin–orbit coupling, so its gap with that may be too wide. The ground state's two gaps alone don't show whether spin–orbit coupling has inverted the bands.", "Without spin–orbit coupling, the gap in r²SCAN+rVV10 of a compound of Pb, Bi or Po can be far wider than the real one, as it is in PbTe and Bi₂Te₃.", "With spin–orbit coupling a gap in r²SCAN+rVV10 is usually too narrow, unless the bands are inverted, so it needn't be nearer the real one than the gap without."], "caution": "Some of these results are doubtful; see the notes after them.", "values": {"electron_frohlich_coupling": 0.902, "electron_polaron_binding_meV": 16, "electron_polaron_mass_m_e": 0.47, "hole_frohlich_coupling": 1.71, "hole_polaron_binding_meV": 31, "hole_polaron_mass_m_e": 1.8, "mean_longitudinal_polar_phonon_meV": 18}, "structure": {"cell": {"a": 11.902, "b": 4.065, "c": 11.578}, "sites": [["Bi", "4c", 0.0098, 0.25, 0.1671], ["Sb", "4c", 0.3517, 0.25, 0.9546], ["Se", "4c", 0.0543, 0.25, 0.6293], ["Se", "4c", 0.2105, 0.25, 0.3049], ["Se", "4c", 0.3728, 0.25, 0.5556]], "relaxed_in": "r²SCAN+rVV10", "starting_structure": "a calculated one from the Materials Project"}, "ground_state": {"method": "r²SCAN+rVV10", "program": "dft", "energy_above_hull_meV_per_atom": 5, "magnetic_order": "none"}, "notes_on_the_results": {"notes": ["ε∞ is 15.12 and ε₀ is 73.3, and 1/ε∞ − 1/ε₀, as a mean over directions, is 0.0501. The longitudinal polar modes that screen most lie between 11 and 23 meV.", "Electrons, at Γ: the conductivity mass is 0.40, and α uses ⟨√m⟩² = 0.41. Summed over the polar modes, α is 0.90, and with a mean phonon of 18 meV the length √(ħ/2mω) is 22.9 Å. The polaron is bound by 16.2 meV, and its mass is 0.47.", "Holes, at a point near k = (0.4, 0.03, 0.06): the conductivity mass is 1.2, and α uses ⟨√m⟩² = 1.5, over 2 bands. Summed over the polar modes, α is 1.71, and with a mean phonon of 17 meV the length √(ħ/2mω) is 12.2 Å. The polaron is bound by 30.5 meV, and its mass is 1.8. With the band's anisotropy, the coupling is taken to add to the polaron's mass as α = 1.99 would in a round band. The bands' mixing, which is left out, would make the polaron heavier. By direction and band, the masses run from about 0.56 to 4.2 or more, so one mass stands for them only roughly.", "The lowest vibration at Γ, at 17 cm⁻¹, is too near zero to tell whether the crystal would distort.", "With so narrow a calculated gap, ε∞ and a light band's mass can be far off, and the polarons' values with them.", "Spin–orbit coupling may invert the bands, and these values, which leave it out, could then be far off."]}, "run_times": {"this_property": ["r²SCAN+rVV10 finite-difference Γ-point phonons with their ground state (20 atoms, 40 k-points): 4.1 min on 16 vCPUs (AMD EPYC).", "r²SCAN DFPT permittivity and Born charges with their ground state (20 atoms, 40 k-points, further k-points of its own for the field's response): 8 s on one H100 GPU.", "r²SCAN+rVV10 single point with band energies, 5 runs (20 atoms, 20 k-points): from 12 s (bands at 17 k-points) to 62 s (bands at 393 k-points) on 16 vCPUs, summing to 2.3 min.", "r²SCAN+rVV10 single point with band energies, 3 runs (20 atoms, 20 k-points): from 19 s (bands at 1 k-point) to 25 s (bands at 6 k-points) on 4 vCPUs (Intel Xeon), summing to 69 s.", "Together these used 1.8 vCPU-hours and 8 s of an H100."]}}